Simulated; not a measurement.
{"formula": "AgScCr2O8", "space_group": "I-4m2", "property": "barrier to an ion's migration", "of": {"ion": "Ag", "charge": 1, "mechanism": "vacancy", "path": "the easiest"}, "method": {"name": "HSE06 in a supercell, on paths from nudged elastic bands in the learned potential PET-MAD", "program": "The DFT code, with UPET 0.3.1 and ASE 3.30 for the paths", "known_error": "In our tests on 21 barriers of charged defects in insulators, nearly all of them vacancies, HSE06 missed the measured one by 0.16 eV on average and was too low in 17, where r²SCAN missed by 0.13 eV."}, "notes": ["The barrier is the least energy, above the lowest form of one isolated vacancy, at which the hops that were found join into an endless path. The energy to make the vacancy, its binding to other defects, and zero-point motion are left out.", "The supercell has 48 atoms and repeats every 9.3 Å, with the crystal's lattice held. The vacancy is made by removing Ag⁺, against a uniform background charge, so no polaron goes with it. The lattice is r²SCAN's, and HSE06's own could give another barrier. The potential has no notion of charge, so its own energies may be those of another charge.", "The potential's own figures and the size corrections come from structures that the learned potential PET-MAD relaxed and DFT didn't. The potential was trained on r²SCAN, and has no notion of charge.", "Each energy has its own size correction, for the strain between the defect and its periodic copies, which the potential finds in a cell of 288 atoms. By a sum over point charges, the charge's interaction with its copies makes the barrier too high by about 0.7 eV divided by the static permittivity, which wasn't calculated.", "HSE06 samples the supercell's whole zone with a mesh of 8 k-points.", "The search follows a limited number of forms and hops, and can miss a lower path.", "Fixed settings of the search for hops, unless a run says otherwise: BFGS relaxes the defect's forms to 0.015 eV/Å or for 150 steps, whichever comes first. Each hop is first relaxed halfway along, in up to 5 of the roomiest ways past the atoms in between. Only hops that may bear on a barrier, and a few more, get a band, by one of those ways. Another way gets one only if its middle lies below that band's top, so a lower way can be missed. A band starts with 5 to 9 images between its ends, and has springs of 1 eV/Å² and the improved tangent. FIRE moves it to 0.3 eV/Å or for 25 steps, and then, with its top image climbing and looser limits for the others, to 0.04 eV/Å or for 80 steps. A band that passes a resting place is split there. A top image that hasn't settled is then moved on its own, by BFGS. A hop is given up if its ends relax to other places, if over 0.12 eV/Å is left on its top image, or if an atom jumps over 2.2 Å between images. In a larger cell BFGS relaxes each form and saddle to 0.01 eV/Å or for 110 steps, with a saddle kept from moving along its unstable mode, or along its band if none is found. It counts as lost there if its fastest atom's distance to one of its 4 nearest neighbours changes by over 0.3 Å. Any band still running 120 minutes into the search is stopped, and so is any relaxation at 180 minutes.", "Fixed settings of the denser bands in PET-MAD: up to 12 hops that still have no saddle, and may decide the easiest path or the barrier that was asked for, get such bands from two starts, and keep the lower. Those have 7 to 35 images between their ends, whatever number the run has set, and springs of 5 eV/Å². FIRE moves them whole for up to 250 steps, and only then do their top images climb, by BFGS. They are given up 220 minutes into the search, and in this potential the search's other two limits on time are 180 minutes longer than usual.", "Fixed settings of DFT's correction of a hop: it takes up to 10 quasi-Newton steps, which start from the potential's force constants and move no atom over 0.2 Å. They end once the next is predicted to change the energy by under 0.02 eV, or 0.06 after the last that is allowed, and that change is added. A saddle whose first forces reach 0.15 eV/Å (rms) is also tested by a step off it, if any step is left. HSE06 takes its own such steps after the semilocal functional's, from that one's geometry and force constants wherever it has settled the cell."], "values": {"barrier_eV": 1.42, "path_crosses_the_crystal": "in all three directions", "hops_calculated_in_DFT": [{"between": "two Ag sites", "length_Å": 5.79, "direction": "along ⟨111⟩", "saddle_above_the_lowest_form_eV": 1.42}], "neighbours_of_the_moving_ion": {"at_the_limiting_saddle": "6 O at 2.21 to 2.58 Å and 3 Cr at 2.70 to 3.05 Å", "nearest_other_atom_there": "Sc at 2.87 Å", "nearest_O_there_had_they_not_moved": "1.90 to 2.73 Å", "nearest_O_when_it_is_on_its_lattice_site": "8 at 2.28 to 2.53 Å"}, "size_correction_in_the_barrier_eV": 0.06, "by_the_learned_potential_alone": {"barrier_eV": 1.67, "energies_along_the_limiting_hop_without_size_correction_eV": [0.0, 0.29, 0.82, 1.27, 1.53, 1.61, 1.5, 1.22, 0.81, 0.27, 0.0], "limiting_hop_bows_by_Å": 0.4}}, "structure": {"cell": {"a": 6.974, "c": 6.085}, "sites": [["Ag", "2a", 0, 0, 0], ["Sc", "2c", 0, 0.5, 0.25], ["Cr", "2b", 0, 0, 0.5], ["Cr", "2d", 0, 0.5, 0.75], ["O", "8i", 0.1965, 0, 0.6505], ["O", "8i", 0.3209, 0, 0.0729]], "relaxed_in": "r²SCAN", "starting_structure": "a calculated one from the Alexandria database"}, "ground_state": {"method": "r²SCAN", "program": "dft", "energy_above_hull_meV_per_atom": 35, "magnetic_order": "none"}, "notes_on_the_results": {"notes": ["For comparison, r²SCAN by the DFT code puts the limiting saddle 1.59 eV above the same form of the vacancy, with the same correction for the cell's size, where HSE06 has 1.42.", "On the vacancy as r²SCAN had relaxed it, HSE06 found forces of 0.76 eV/Å (rms), and took 1 step, which moved atoms by up to 0.11 Å. On the saddle as r²SCAN had relaxed it, HSE06 found forces of 0.74 eV/Å (rms), and took 1 step, which moved atoms by up to 0.13 Å.", "Of 2 candidate hops, the potential has a finished band for 1. Those with no finished band include one of 6.09 Å along c, whose roughly relaxed middle lies at 2.46 eV.", "In the supercell the potential has 1.61 eV for the saddle that limits its own easiest path, and on the same structures, with no atom moved, a second potential, PET-OMat, has 1.54 eV.", "The remaining notes are on the crystal's structure and ground state.", "At its size, the gap in r²SCAN is typically 20 to 40% too narrow, by our tests, and can be under half the real one."]}, "run_times": {"this_property": ["HSE06 single point, 6 runs: from 10 s (12 atoms, 4×4×4 k-mesh) to 56 s (47 atoms, 2×2×2 k-mesh, charged cell) on 16 vCPUs, summing to 2.8 min.", "r²SCAN single point, 6 runs: from 9 s (12 atoms, 4×4×4 k-mesh) to 31 s (47 atoms, 2×2×2 k-mesh, charged cell) on 4 vCPUs (Intel Xeon), summing to 2.1 min.", "The learned potential PET-MAD, relaxations and nudged elastic bands for a vacancy's hops, then single points of the smaller cell in PET-OMat (47 atoms, at least 1 path, minima and saddles relaxed again with 287 atoms): 2.3 min on 16 vCPUs (Intel Xeon).", "The learned potential PET-MAD, finite-difference Hessian to precondition DFT's steps, 2 runs (47 atoms): 30 to 31 s each on 4 vCPUs (AMD EPYC).", "Together these used 94 vCPU-minutes."]}}